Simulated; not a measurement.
{"formula": "CoZr3Se6", "space_group": "R-3", "property": "relaxed structure and formation energy", "method": {"name": "r²SCAN", "program": "dft", "known_error": "On magnetic metals in our tests, it missed measured formation enthalpies by 0.08 eV per atom and volumes by 2% on average. Its competing phases and elements may have used any of our builds. Put on one zero, their energies agreed within 0.13 meV per atom in nine of ten, but about one magnetic run in fifty ended in another state."}, "notes": ["A learned potential took the relaxation's first steps, and DFT finished it. No distortion of lower symmetry was looked for, except any that an order of spins or orbitals brings, so the crystal may be unstable against one.", "The hull is built from a list of measured and predicted phases of these elements, in the same method. Most of those were relaxed by a learned potential and then loosely by DFT, which in a few left the potential's cell as it was.", "In our tests the cohesive energies of 22 transition metals missed by 0.4 eV per atom on average, and a compound carries its elements' errors in proportion.", "The states at the Fermi level are averaged over about 0.1 eV.", "A label such as Zr1 counts that element's sites, in the structure's order.", "Through its 6 Se, Co shares faces with 2 Zr, and corners with 12 Zr. Through its 6 Se, Zr1 shares edges with 6 Zr, and corners with 6 Co. Through its 6 Se, Zr2 shares a face with 1 Co, edges with 6 Zr, and corners with 3 Co.", "Our list of phases has no other structure of this formula, so none was compared.", "The relaxed crystal is itself among the listed phases, one from the Materials Project.", "Without a U, r²SCAN can turn an insulating sulfide or selenide with moments into a metal, as r²SCAN did GaV₄S₈ in our tests, though most such metals had no gap in HSE06 either.", "r²SCAN can give a metal moments that are too large, or that the real one lacks, and can choose the wrong order.", "r²SCAN puts the magnetic metals Cr, Fe and Co too low in energy beside many of their compounds, so this crystal's energy above the hull may be too high."], "caution": "Some of these results are doubtful; see the notes after them.", "values": {"formation_energy_eV_per_atom": -1.366, "energy_above_hull_meV_per_atom": 53, "cohesive_energy_eV_per_atom": 5.06, "band_gap_eV": 0.0, "states_at_fermi_level_per_eV_per_atom": 0.38, "unenhanced_sommerfeld_coefficient_mJ_per_K2_per_mol_of_atoms": 0.89, "density_g_per_cm3": 5.96, "volume_Å3_per_atom": 22.46, "magnetic_order": "antiferromagnetic", "kind_of_order_is_decided_in_this_method": false, "net_moment_μB_per_formula_unit": 0.0, "dimensions_of_bonding": 3, "is_polar": false, "nearest_neighbours_Å": {"Co–Se": 2.6, "Zr–Se": 2.7}, "neighbours": {"Co": "6 Se at 2.60 Å and 2 Zr at 3.07 Å [CoSe₆ octahedron]", "Zr1": "6 Se at 2.70 Å [ZrSe₆ octahedron]", "Zr2": "6 Se (3 at 2.70 and 3 at 2.71 Å) and 1 Co at 3.07 Å [ZrSe₆ octahedron]", "Se": "1 Co at 2.60 Å and 3 Zr (2 at 2.70 and 1 at 2.71 Å)"}, "shortest_distances_of_other_pairs_Å": {"Zr–Zr": 3.76}, "lowest_mixture_of_other_formulas": [{"formula": "ZrSe2", "space_group": "P-3m1", "share_of_atoms": 0.9, "formation_energy_eV_per_atom": -1.577, "structure_is_from": "the Materials Project"}, {"formula": "Co", "share_of_atoms": 0.1}], "energy_above_that_mixture_meV_per_atom": 53}, "structure": {"cell": {"a": 6.508, "c": 18.368}, "sites": [["Co", "3a", 0, 0, 0], ["Zr", "3b", 0, 0, 0.5], ["Zr", "6c", 0, 0, 0.1669], ["Se", "18f", 0.0014, 0.3326, 0.0786]], "relaxed_in": "r²SCAN", "before_relaxation": {"source": "a calculated one from the Materials Project", "space_group": "R-3", "cell": {"a": 6.48, "c": 18.296}, "sites": [["Co", "3a", 0, 0, 0], ["Zr", "3b", 0, 0, 0.5], ["Zr", "6c", 0, 0, 0.1679], ["Se", "18f", 0.0013, 0.332, 0.076]]}}, "notes_on_the_results": {"notes": ["The formation energy is relative to ferromagnetic fcc Co (lower in r²SCAN than its usual form), ω-Zr (lower in r²SCAN than its usual form) and trigonal Se.", "The magnetic order is undecided, since the lowest states are too close to rank with confidence."]}, "run_times": {"relaxation_and_ground_state": ["The learned potential PET-OMat, first guess at the structure, which DFT may not use (10 atoms): 9 s on 4 vCPUs (AMD EPYC).", "r²SCAN single point, 3 runs (10 atoms): from 15 s (98 k-points, spin-polarised, light settings) to 19 s (6×6×6 k-mesh, light settings) on 4 vCPUs (Intel Xeon), summing to 53 s.", "r²SCAN single point, 9 runs (spin-polarised): from 9 s (10 atoms, 98 k-points, light settings) to 2.2 min (20 atoms, 256 k-points) on 16 vCPUs, summing to 6.1 min.", "r²SCAN relaxation (10 atoms, 200 k-points, spin-polarised, 6 steps): 22 s on 16 vCPUs (Intel Xeon).", "r²SCAN single point with band energies (20 atoms, 256 k-points, bands at 274 k-points, spin-polarised): 2.8 min on 16 vCPUs (AMD EPYC).", "Together these used 2.5 vCPU-hours."]}}